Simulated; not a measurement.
{"formula": "CsK2Cu3P2", "space_group": "R-3m", "property": "relaxed structure and formation energy", "method": {"name": "r²SCAN+rVV10", "program": "dft"}, "notes": ["A learned potential took the relaxation's first steps, and DFT finished it. No distortion of lower symmetry was looked for, except any that an order of spins or orbitals brings, so the crystal may be unstable against one.", "The hull is built from a list of measured and predicted phases of these elements, in the same method. Most of those were relaxed by a learned potential and then loosely by DFT, which in a few left the potential's cell as it was.", "In our tests the cohesive energies of 22 transition metals missed by 0.4 eV per atom on average, and a compound carries its elements' errors in proportion.", "The formation energy is relative to bcc Cs, bcc K, fcc Cu and black P (measured enthalpies usually start from red P or else from white P, which lies higher).", "Our list of phases has no other structure of this formula, so none was compared.", "The gap in r²SCAN+rVV10 is typically 20 to 30% too narrow, by our tests."], "values": {"formation_energy_eV_per_atom": -0.42, "energy_above_hull_meV_per_atom": 0, "cohesive_energy_eV_per_atom": 3.18, "band_gap_eV": 1.24, "gap_is_direct": true, "least_direct_gap_eV": 1.24, "density_g_per_cm3": 4.02, "volume_Å3_per_atom": 23.92, "magnetic_order": "none", "dimensions_of_bonding": 3, "is_polar": false, "nearest_neighbours_Å": {"Cu–P": 2.23, "K–P": 3.31, "Cs–K": 3.64}, "neighbours": {"Cs": "6 K at 3.64 Å, 6 Cu at 3.77 Å and 6 P at 3.80 Å [CsP₆ octahedron, angles 82 to 98°]", "K": "4 P (3 at 3.31 and 1 at 3.43 Å), 6 Cu at 3.40 Å and 3 Cs at 3.64 Å", "Cu": "2 P at 2.23 Å (180° apart), 4 Cu at 2.86 Å, 4 K at 3.40 Å and 2 Cs at 3.77 Å", "P": "3 Cu at 2.23 Å, 4 K (3 at 3.31 and 1 at 3.43 Å) and 3 Cs at 3.80 Å"}, "shortest_distances_of_other_pairs_Å": {"K–K": 3.67}, "lowest_mixture_of_other_formulas": [{"formula": "K3Cu3P2", "space_group": "R-3m", "share_of_atoms": 0.667, "formation_energy_eV_per_atom": -0.402, "structure_is_from": "the Materials Project"}, {"formula": "Cs3Cu3P2", "space_group": "R-3m", "share_of_atoms": 0.333, "formation_energy_eV_per_atom": -0.392, "structure_is_by_analogy": true}], "energy_above_that_mixture_meV_per_atom": -21}, "structure": {"cell": {"a": 5.712, "c": 20.315}, "sites": [["Cs", "3a", 0, 0, 0], ["K", "6c", 0, 0, 0.4096], ["Cu", "9d", 0.5, 0, 0.5], ["P", "6c", 0, 0, 0.2407]], "relaxed_in": "r²SCAN+rVV10", "before_relaxation": {"source": "a calculated one, made by putting other elements into a structure from the Materials Project or the Crystallography Open Database and relaxing it with the learned potential PET-OMat", "space_group": "R-3m", "cell": {"a": 5.852, "c": 20.407}, "sites": [["Cs", "3a", 0, 0, 0], ["K", "6c", 0, 0, 0.4103], ["Cu", "9d", 0.5, 0, 0.5], ["P", "6c", 0, 0, 0.2398]]}}, "notes_on_the_results": {"notes": ["The relaxed crystal is itself among the listed phases, one from OQMD.", "No moments survive from a start with parallel spins.", "The band gap is direct, at the zone-boundary point k = (0, 0, 1.5). Here k is in the reciprocal axes of the conventional cell."], "on_the_method": {"known_error": "On compounds with a large volume per atom in our tests, it missed measured formation enthalpies by 0.06 eV per atom and volumes by 1.7% on average. Its competing phases and elements may have used any of our builds. Put on one zero, their energies agreed within 0.13 meV per atom in nine of ten, but about one magnetic run in fifty ended in another state."}}, "run_times": {"relaxation_and_ground_state": ["The learned potential PET-MAD, first guess at the structure, which DFT may not use (8 atoms): 12 s on 4 vCPUs (AMD EPYC).", "r²SCAN+rVV10 single point, 2 runs (8 atoms): 11 s (4×4×4 k-mesh, spin-polarised) and 19 s (245 k-points) on 4 vCPUs (Intel Xeon).", "r²SCAN+rVV10 relaxation (8 atoms, 4×4×4 k-mesh, 6 steps): 15 s on 4 vCPUs (Intel Xeon).", "r²SCAN+rVV10 single point with band energies, 2 runs (8 atoms, 4×4×4 k-mesh): 10 s (bands at 12 k-points) and 18 s (bands at 50 k-points) on 4 vCPUs (Intel Xeon).", "Together these used 5.7 vCPU-minutes."]}}